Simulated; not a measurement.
{"formula": "Sr2CoIn3", "space_group": "P6_3/mmc", "property": "relaxed structure and formation energy", "method": {"name": "r²SCAN", "program": "dft", "known_error": "On magnetic metals in our tests, it missed measured formation enthalpies by 0.08 eV per atom and volumes by 2% on average. Its competing phases and elements may have used any of our builds. Put on one zero, their energies agreed within 0.13 meV per atom in nine of ten, but about one magnetic run in fifty ended in another state."}, "notes": ["A learned potential took the relaxation's first steps, and DFT finished it. No distortion of lower symmetry was looked for, except any that an order of spins or orbitals brings, so the crystal may be unstable against one.", "The hull is built from a list of measured and predicted phases of these elements, in the same method. Most of those were relaxed by a learned potential and then loosely by DFT, which in a few left the potential's cell as it was.", "In our tests the cohesive energies of 22 transition metals missed by 0.4 eV per atom on average, and a compound carries its elements' errors in proportion.", "The states at the Fermi level are averaged over about 0.1 eV.", "Our list of phases has no other structure of this formula, so none was compared.", "r²SCAN puts the magnetic metals Cr, Fe and Co too low in energy beside many of their compounds, so one that has been made can seem unstable, most of all where that element is among its competing phases. In our tests, the formation energies of CoSb, Co₂P, Zr₂Co, HfCo₂, FeGe, FeSi and Cr₃Si lay about 0.1 to 0.2 eV per atom above measured ones, but those of Pt's alloys with Cr or Fe (CrPt₃, FePt, FePt₃ and Fe₃Pt) lay about as far below.", "r²SCAN can give a metal moments that are too large, or that the real one lacks, and can choose the wrong order."], "values": {"formation_energy_eV_per_atom": -0.285, "energy_above_hull_meV_per_atom": 213, "cohesive_energy_eV_per_atom": 2.87, "band_gap_eV": 0.0, "states_at_fermi_level_per_eV_per_atom": 0.52, "unenhanced_sommerfeld_coefficient_mJ_per_K2_per_mol_of_atoms": 1.22, "density_g_per_cm3": 6.1, "volume_Å3_per_atom": 26.25, "magnetic_order": "antiferromagnetic", "kind_of_order_is_decided_in_this_method": true, "net_moment_μB_per_formula_unit": 0.0, "dimensions_of_bonding": 3, "is_polar": false, "nearest_neighbours_Å": {"Co–In": 2.9, "Sr–In": 3.41}, "neighbours": {"Sr": "9 In (3 at 3.41 and 6 at 3.61 Å), 4 Sr (1 at 3.58 and 3 at 3.77 Å) and 3 Co at 3.65 Å", "Co": "6 In at 2.90 Å and 6 Sr at 3.65 Å [icosahedron]", "In": "2 Co at 2.90 Å, 4 In (2 at 3.02 and 2 at 3.25 Å) and 6 Sr (2 at 3.41 and 4 at 3.61 Å) [icosahedron]"}, "lowest_mixture_of_other_formulas": [{"formula": "SrIn2", "space_group": "P6_3/mmc", "share_of_atoms": 0.5, "formation_energy_eV_per_atom": -0.621, "structure_is_from": "the Materials Project"}, {"formula": "SrIn", "space_group": "Fdd2", "share_of_atoms": 0.333, "formation_energy_eV_per_atom": -0.564, "structure_is_from": "the Materials Project"}, {"formula": "Co", "share_of_atoms": 0.167}], "energy_above_that_mixture_meV_per_atom": 213}, "structure": {"cell": {"a": 6.262, "c": 9.276}, "sites": [["Sr", "4f", "1/3", "2/3", 0.0572], ["Co", "2a", 0, 0, 0], ["In", "6h", 0.8394, 0.6788, 0.25]], "relaxed_in": "r²SCAN", "before_relaxation": {"source": "a guess, made by putting other elements into a known structure and scaling its cell", "space_group": "P6_3/mmc", "cell": {"a": 6.123, "c": 9.697}, "sites": [["Sr", "4f", "1/3", "2/3", 0.0554], ["Co", "2a", 0, 0, 0], ["In", "6h", 0.8392, 0.6784, 0.25]]}}, "notes_on_the_results": {"notes": ["The formation energy is relative to fcc Sr (ferromagnetic in r²SCAN, unlike the real metal; the moments lower that metal by about 8 meV per Sr atom), ferromagnetic fcc Co (lower in r²SCAN than its usual form) and tetragonal In."]}, "run_times": {"relaxation_and_ground_state": ["The learned potential PET-OMat, first guess at the structure, which DFT may not use (12 atoms): 11 s on 4 vCPUs (AMD EPYC).", "r²SCAN single point, 4 runs (12 atoms): from 12 s (144 k-points, light settings) to 29 s (144 k-points, spin-polarised, light settings) on 4 vCPUs (AMD EPYC), summing to 83 s.", "r²SCAN single point, 7 runs (spin-polarised): from 16 s (24 atoms, 72 k-points, light settings) to 58 s (24 atoms, 144 k-points) on 16 vCPUs (AMD EPYC), summing to 3.1 min.", "r²SCAN relaxation, 3 runs (spin-polarised): from 16 s (12 atoms, 144 k-points, 5 steps) to 51 s (24 atoms, 60 k-points, 4 steps) on 16 vCPUs (AMD EPYC), summing to 94 s.", "r²SCAN single point with band energies (24 atoms, 144 k-points, bands at 100 k-points, spin-polarised): 1.8 min on 16 vCPUs (AMD EPYC).", "Together these used 1.8 vCPU-hours."]}}